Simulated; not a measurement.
{"formula": "W", "space_group": "Im-3m", "property": "dilute substitutional solute", "of": {"solute": "Hf"}, "method": {"name": "r²SCAN supercell, relaxed in a fixed cell and corrected for its strain", "program": "dft", "known_error": "In pure non-magnetic metals, plain r²SCAN missed 22 measured heats of solution by 0.13 eV on average and up to 0.5, 32 changes of volume by 0.6 Å³ and up to 3.8, with transition metals' the worst, and 18 bindings with a vacancy by 0.07 eV and up to 0.2, and all three heats at saturation were 0.3 to 0.7 eV too high."}, "notes": ["One atom of Hf took the place of one of W in a supercell of 54 atoms that repeats every 9.5 Å, and the atoms were relaxed in the fixed cell.", "No site between the atoms was calculated. Each relaxation kept its starting symmetry, so a lower form with less would have been missed. Zero-point motion and the entropy of vibrations are left out.", "The values leave out spin–orbit coupling."], "structure": {"cell": {"a": 3.169}, "sites": [["W", "2a", 0, 0, 0]], "relaxed_in": "r²SCAN", "starting_structure": "a measured one from the Crystallography Open Database"}, "values": {"replaces": "W", "heat_of_solution_from_its_element_eV": -0.13, "heat_of_solution_at_saturation_eV": 0.37, "change_of_volume_Å3_per_solute_atom": 3.5, "strongest_binding_with_a_neighbouring_vacancy_eV": 0.14}, "ground_state": {"method": "r²SCAN", "program": "dft", "energy_above_hull_meV_per_atom": 0, "magnetic_order": "none"}, "notes_on_the_results": {"notes": ["Its heat of solution is −0.13 eV, counted from hcp Hf (space group P6_3/mmc), so dissolving it gives off heat. At saturation the heat is 0.37 eV, with a chemical potential, counted from the element at 0 K, of −0.50 eV for Hf, in equilibrium with solid HfW₂ from the Materials Project. The higher that is, the less dissolves.", "Relaxing moves the nearest atoms: 14 W by 0.03 Å outwards on average. By the cell's stress and the host's bulk modulus, each atom of Hf would swell the crystal by 3.5 Å³, or 22% of a mean atom's volume. No moment was put on the solute.", "Its binding energy with a vacancy of W at 2.74 Å is 0.14 eV, so they attract. There the Hf moves 0.18 Å towards the empty site. With other neighbours it is −0.39 eV for W at 3.17 Å. Each is counted from the solute and the vacancy in cells of their own, with every cell corrected for its strain."]}, "run_times": {"this_property": ["Choice of a supercell: 3 s on 16 vCPUs (Intel Xeon).", "r²SCAN single point, 3 runs (1 atom, 24×24×24 k-mesh): 5 s each on 4 vCPUs (AMD EPYC), summing to 15 s.", "r²SCAN single point, 8 runs: from 24 s (54 atoms, 3×3×3 k-mesh, spin-polarised) to 2.8 min (53 atoms, 256 k-points) on 16 vCPUs (AMD EPYC), summing to 9.6 min.", "r²SCAN relaxation in a fixed cell, 8 runs (3×3×3 k-mesh): from 15 s (54 atoms, 4 steps) to 51 s (53 atoms, 5 steps) on 16 vCPUs (AMD EPYC), summing to 3.7 min.", "Together these used 3.6 vCPU-hours.", "Its runs, timed or not, include those on the perfect crystal, but not any shared ones behind its elements' energies and its competing phases."]}}